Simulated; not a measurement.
{"formula": "Zr2TiAg", "space_group": "P4/mmm", "property": "plasma frequency and Fermi velocity", "method": {"name": "r²SCAN", "program": "The DFT code and BoltzTraP2 26.3.1", "known_error": "In our tests on 28 metals, its plasma frequencies missed the measured ones by 13% in the median and were mostly too high, most of all in the magnets Fe and FeSn, at 1.7 and 2.6 times the measured."}, "notes": ["BoltzTraP2 interpolated the bands from 11067 irreducible k-points. The sums over the Fermi surface are at 300 K, without spin–orbit coupling. The plasma frequency is Drude's, unscreened. All electrons are taken to have one mean free path λ, which isn't calculated. Correlations that make electrons heavier are left out."], "values": {"plasma_frequency_eV": 3.18, "rms_fermi_velocity_1e5_m_per_s": 3.11, "resistivity_times_mean_free_path_1e-16_ohm_m2": 17.0, "lowest_plasma_frequency_eV": 2.4, "highest_plasma_frequency_eV": 3.51, "resistivity_times_mean_free_path_along_best_axis_1e-16_ohm_m2": 14.1, "resistivity_times_mean_free_path_along_worst_axis_1e-16_ohm_m2": 28.2}, "structure": {"cell": {"a": 3.105, "c": 8.33}, "sites": [["Zr", "2g", 0, 0, 0.2456], ["Ti", "1c", 0.5, 0.5, 0], ["Ag", "1d", 0.5, 0.5, 0.5]], "relaxed_in": "r²SCAN", "starting_structure": "a calculated one from the Alexandria database"}, "ground_state": {"method": "r²SCAN", "program": "dft", "energy_above_hull_meV_per_atom": 24, "magnetic_order": "none"}, "notes_on_the_results": {"notes": ["The plasma frequency is 3.51 eV in the ab plane and 2.40 along c, with a root mean square of 3.18. On their own k-mesh, these sums have 0.80 states per eV and atom at the Fermi level.", "The resistivity times λ is 14.1 × 10⁻¹⁶ Ω m² in the ab plane and 28.2 along c, with a harmonic mean of 17.0."]}, "run_times": {"this_property": ["r²SCAN single point with band energies, 8 runs (4 atoms, 588 k-points): from 12 s (bands at 320 k-points) to 22 s (bands at 594 k-points) on 4 vCPUs (AMD EPYC), summing to 2.0 min.", "r²SCAN single point with band energies, 8 runs (4 atoms, 588 k-points): from 11 s (bands at 1,518 k-points) to 16 s (bands at 2,213 k-points) on 16 vCPUs (AMD EPYC), summing to 1.7 min.", "BoltzTraP2, band interpolation and Boltzmann transport, 4 runs (4 atoms, 5 bands): from 5 s (105 irreducible k-points) to 19 s (1,518 irreducible k-points) on 4 vCPUs (AMD EPYC), summing to 35 s.", "BoltzTraP2, band interpolation and Boltzmann transport, 2 runs (4 atoms, 5 bands): 1.7 min (4,125 irreducible k-points) and 14 min (11,067 irreducible k-points) on 32 vCPUs (Intel Xeon).", "Together these used 8.8 vCPU-hours."]}}